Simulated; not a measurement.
{"step": "SiH3Cl* → SiH3* + Cl*", "covered_by": "(EtCp)*, 5 in the cell, or 3.4 a nm²", "abbreviations": {"EtCp": "ethylcyclopentadienyl, C7H9"}, "face": "CoSi₂(111)", "about": "Part of a network of reactions for the thermal atomic layer deposition of CoSi2 on itself. The slab was cut from the crystal at rev-vdW-DF2's lattice (a = 5.349 Å), and is 10.7 Å thick, with its lowest 50% of atoms held and Si outermost. In rev-vdW-DF2 it had the lowest surface energy of 18 endings of 9 low-index faces that aren't polar, each in its smallest cell, at chemical potentials midway between those of the film's equilibria with its two neighbouring solids. In rev-vdW-DF2's tests of this slab with Cl, CO and an adatom, a finer k-mesh than the energies' moved an energy of adsorption by up to 0.02 eV (1.6%), a wider cell (where the site was the same) by 0.01 eV (1.2%), and more held layers by 0.09 eV (7.5%), where the percentages are of those energies' mean size.", "method": "Plane-wave PAW DFT in our DFT code. rev-vdW-DF2 made the structures and vibrations, from starts that learned potentials proposed, and r²SCAN+rVV10, optB88-vdW and RPBE are single points on those structures. optB88-vdW is close kin to rev-vdW-DF2, so their agreement shows little. RPBE has no dispersion, so it binds large fragments too weakly, to the slab and to each other. A star marks what is adsorbed. Energies are electronic, with no zero-point energy unless they say so. PET-MAD ran with D3 dispersion. The slab is Co48Si96, with its lowest 72 atoms held, in a cell of 1.49 nm² by 32.5 Å, with a dipole correction. Its k-mesh is 2×2 shifted for structures and 3×3 shifted for energies, which are extrapolated from a Gaussian smearing of 0.2 eV. Each energy had a search for lower electronic states. rev-vdW-DF2's also tested for a magnet, and the other methods have spin only where it found one. In a bond or a structure the slab's atoms are marked (s) and the layer's (l), and z is from the slab's highest atom under the layer alone. Atoms count as bonded within 1.22 times the sum of their covalent radii plus 0.1 Å, and hollows of different stacking aren't told apart. Wavenumbers are with the slab held still, so by the reduced mass the stretch of a bond to one of its atoms is too low, by up to about half where that atom is much the lighter. The layer is held still too, so the stretch of a heavy atom's bond to one of its light atoms can be several times too low. The layer's copies are spectators, and whatever the equation names is added to them. Every structure has that same count, which stay whole on the slab but are arranged anew, and its energy is taken against the layer alone, as its own search arranged it, which needn't be the lowest way. What is added can squeeze the spectators into the rest of a small cell, which can cost more than on a wide face at this coverage. Only a metal atom that is added, bare or in a complex, may bond to spectators, and not if one of its ligands is their like. Any other bond to one counts as another species, and so as another step. Whether such a layer would form, or last at a process's temperature, isn't tested here. Each reactant and product is at its lowest found, in a cell of its own with the whole layer. But SiH3Cl* was sought by landing the free molecule, so a lower form may lie behind a barrier. A path may pass through such a form, and the values still count from the given one.", "the_layer_alone_in_rev-vdW-DF2": {"copies_by_their_bonds": {"C to 1 Co and 1 Si (×2); C to 1 Si": 1, "C to 1 Co and 1 Si; C to 1 Si (×2)": 1, "C to 1 Co; C to 1 Co and 1 Si; C to 1 Si": 1, "C to 1 Co; C to 1 Si (×2)": 1, "C to 1 Si": 1}}, "search": "The learned potential PET-MAD began 18 scans and 40 guesses with the bonds half made, tried tops in 64 further arrangements of the spectators, and refined the lowest. DFT tried 2 of its lowest paths, and a lower one may exist. Moves between sites, of the spectators too, are taken to be faster than the step.", "known_errors": ["Against 15 barriers of small molecules on Ru, Rh, Ir and NiAl, derived from measurements (three are those of functionals that match molecular beams, one of them RPBE), the mean absolute error was 0.41 eV (46% of the mean size) in rev-vdW-DF2, 0.50 (55%) in r²SCAN+rVV10, 0.35 (39%) in optB88-vdW and 0.16 (18%) in RPBE. On average rev-vdW-DF2 put the 7 from the gas 0.56 eV (77%) too low, the 5 splittings on the surface 0.29 eV (31%) too low and the 3 recombinations 0.28 eV (22%) too high. In rev-vdW-DF2, 29 differences between them of over 0.2 eV (0.87 on average) were 58% off, and 86% had the right sign. So rev-vdW-DF2 missed our pass mark (0.2 eV and 25%, with differences under 50% off and 85% right in sign). RPBE met it. Trends between faces are barely tested. No measured case had a halogen, a precursor or a large ligand, or was on Mo or a silicide.", "That check is of clean faces. Among spectators only two values were checked, water's binding among O on Ru and CO's barrier to burning among O on Rh (with 0.44 of a layer, against the measured 0.5), and the mean absolute error was 0.18 eV (20% of the mean size) in rev-vdW-DF2, 0.33 (37%) in r²SCAN+rVV10, 0.18 (21%) in optB88-vdW and 0.27 (30%) in RPBE. These are too few for a pass.", "A lower arrangement may exist. A fragment that is no step's reactant has seldom had such a start.", "Of 161 random states and tops on covered faces, a search twice as long from another seed found one lower by over 0.1 eV for 29 (18%), by 1.12 eV at most, and only a higher one for 25. It found one for 1 of the 2 that had none.", "In 14 random cases with no spin in the narrower cells, VASP's r²SCAN+rVV10 gave the saddles' heights over their two ends within 0.008 eV of this program's on average (1.0% of their mean size), and 0.04 eV at worst."], "outcome": "On the lowest proposed path DFT found no saddle, and its products relaxed straight back to the reactants. The path may rise further, so the barrier is a lower bound for it. The top is no stationary point: DFT relaxed it with its reacting coordinates held where PET-MAD's path was highest, and with springs on any other bond within the adsorbate that was about to part.", "top_above_the_reactants_eV": {"covered": {"rev-vdW-DF2": 2.18, "r²SCAN+rVV10": 2.22, "optB88-vdW": 2.19, "RPBE": 2.77, "range": "0.59 eV, 25% of their mean size (0.04 eV without RPBE)"}, "clean": {"rev-vdW-DF2": 0.76, "r²SCAN+rVV10": 0.8, "optB88-vdW": 0.83, "RPBE": 1.0}}, "top_above_the_free_molecule_eV": {"covered": {"rev-vdW-DF2": 1.84, "r²SCAN+rVV10": 1.87, "optB88-vdW": 1.73, "RPBE": 2.96, "range": "1.23 eV, 59% of their mean size (0.14 eV without RPBE)", "signs": "agree"}, "clean": {"rev-vdW-DF2": 0.46, "r²SCAN+rVV10": 0.5, "optB88-vdW": 0.47, "RPBE": 1.14}}, "top_above_the_products_eV": {"covered": {"rev-vdW-DF2": 2.38, "r²SCAN+rVV10": 2.26, "optB88-vdW": 2.59, "RPBE": 3.09, "range": "0.83 eV, 32% of their mean size (0.33 eV without RPBE)"}, "clean": {"rev-vdW-DF2": 1.53, "r²SCAN+rVV10": 1.83, "optB88-vdW": 1.45, "RPBE": 1.46}}, "reaction_energy_eV": {"covered": {"r²SCAN+rVV10": -0.04, "optB88-vdW": -0.41, "RPBE": -0.32, "signs": "agree"}, "clean": {"rev-vdW-DF2": -0.78, "r²SCAN+rVV10": -1.03, "optB88-vdW": -0.62, "RPBE": -0.46}}, "rates": {"about": "By transition-state theory, at kT/h over the highest in free energy of the top and the two sides, with no tunnelling, diffusion or count of equivalent paths. Where two fragments meet, a constant is per site, and is to be multiplied by both coverages. The adsorbate's atoms vibrate harmonically on a rigid slab, with imaginary modes and those under 50 cm⁻¹ raised to that, which understates the entropy of what is loosely bound. They leave out the layer's own vibrations and the entropy of its arrangements.", "°C": [200, 300, 400], "forward": {"rev-vdW-DF2_zero_point_change_to_the_top_eV": -0.1, "rev-vdW-DF2_prefactor_over_the_top_at_300_°C_per_s": "2.9e+12", "log10_rate_constant_per_s": {"rev-vdW-DF2": [-9.8, -5.8, -3.0], "r²SCAN+rVV10": [-10.2, -6.2, -3.4], "optB88-vdW": [-9.8, -5.9, -3.1], "RPBE": [-16.1, -11.0, -7.5], "range": [6.3, 5.2, 4.5], "range_without_RPBE": [0.4, 0.4, 0.4]}}, "backward": {"rev-vdW-DF2_zero_point_change_to_the_top_eV": -0.07, "rev-vdW-DF2_prefactor_over_the_top_at_300_°C_per_s": "5.2e+13", "log10_rate_constant_per_s": {"rev-vdW-DF2": [-11.0, -6.6, -3.5], "r²SCAN+rVV10": [-9.8, -5.6, -2.7], "optB88-vdW": [-13.3, -8.5, -5.1], "RPBE": [-18.6, -12.9, -8.9], "range": [8.8, 7.3, 6.2], "range_without_RPBE": [3.5, 2.9, 2.4]}}, "from_the_gas": {"about": "Of an ideal gas that is trapped at every collision, and then either leaves or takes this step, on 15 sites a nm². It assumes a free way to where the path begins, which may be a ready hole in the layer, so the real chance may be orders of magnitude lower.", "collisions_per_site_and_s_at_10_Pa": [9900.0, 9000.0, 8300.0], "log10_chance_per_collision_if_the_way_in_is_free": {"rev-vdW-DF2": [-22.2, -18.7, -16.2], "r²SCAN+rVV10": [-22.6, -19.0, -16.4], "optB88-vdW": [-21.1, -17.8, -15.4], "RPBE": [-34.2, -28.5, -24.6], "range": [13.1, 10.7, 9.2], "range_without_RPBE": [1.5, 1.2, 1.0]}}}, "in_rev-vdW-DF2": {"apart": {"SiH3Cl*": "it lies clear of the slab", "Cl*": "Cl to 1 Si", "SiH3*": "Si to 1 Co and 1 Si"}, "along_the_path": {"before": {"eV_against_the_top_on_the_structures_mesh": -2.17, "parting_Si1–Cl5_Å": 2.07, "bonded": "it lies clear of the slab"}, "top": {"eV_against_the_top_on_the_structures_mesh": 0.0, "parting_Si1–Cl5_Å": 3.02, "bonded": "Cl to 1 Co and 1 Si"}}, "at_the_top": {"bonds_to_the_slab_Å": {"Cl5–Si(s)": [2.23], "Cl5–Co(s)": [2.56]}, "own_bonds_Å": {"Si1–H2": 1.5, "Si1–H3": 1.5, "Si1–H4": 1.51}, "bader_charge_e": -0.65, "bader_charges_e": {"Si1": 1.95, "H2": -0.65, "H3": -0.66, "H4": -0.65, "Cl5": -0.65}, "work_function_eV": {"the_layer_alone": 3.71, "with_it": 3.96}, "moment_of_the_cell_μB": 0.64, "wavenumbers_cm-1": "35i 56 91 106 146 159 212 239 285 695 894 915 2052 2096 2105", "to_the_nearest_spectators_Å": ["Si1–H(l) 2.35", "Cl5–H(l) 2.42", "Cl5–C(l) 3.00"], "structure_Å": "Si1 0.00 0.00 4.15; H2 1.25 -0.78 4.45; H3 -1.02 -0.38 5.19; H4 0.29 1.47 4.32; Cl5 -1.44 -0.80 1.63; Co(s) -1.96 -1.68 -0.72; Si(s) -0.88 0.31 -0.22; H(l) 0.63 0.23 1.90; H(l) -0.86 -3.03 2.36; C(l) -4.23 -0.45 2.68"}}, "notes": ["Some of the clean face's values are from a cell of another width.", "The top's structure and vibrations were found without spin. Its single point has spin, which lowers it by 0.02 eV in rev-vdW-DF2.", "In RPBE the reactant lies above the free molecule at this structure, so barriers and rates from that state mean little there."], "notes_on_the_results": {"doubts": ["SiH3*, with the layer, moves an atom of the slab by about 0.79 Å, so it doesn't simply lie on the face as that was cut."]}, "run_times": ["a search for a fragment's layers with the learned potential PET-MAD (272 atoms): 11,290 s on 16 vCPUs (AMD EPYC).", "anneals by molecular dynamics, and relaxations with a learned potential, and not DFT (224 atoms): 123 s on one shared H100.", "relaxations with a learned potential, and not DFT (224 atoms): 2 s on one shared H100.", "rev-vdW-DF2 relaxation of a slab in our DFT code, 4 runs (224 atoms): 333 to 843 s each on 16 vCPUs (AMD EPYC, Intel Xeon).", "rev-vdW-DF2 single point on a slab in our DFT code, with a search for lower electronic states, 2 runs (224 to 229 atoms): 541 to 757 s each on 32 vCPUs (AMD EPYC, Intel Xeon).", "a search for a fragment's poses with the learned potential PET-MAD (149 atoms): 309 s on 16 vCPUs (Intel Xeon).", "a search for a step's saddles with the learned potential PET-MAD, 2 runs (149 to 229 atoms): 2,426 to 4,827 s each on 16 vCPUs (AMD EPYC).", "a search for a fragment's poses among spectators with the learned potential PET-MAD (229 atoms): 1,413 s on 16 vCPUs (Intel Xeon).", "rev-vdW-DF2 search for a saddle and its ends in our DFT code, with the learned potential PET-MAD choosing the steps (229 atoms): 2,898 s on 16 vCPUs (AMD EPYC).", "r²SCAN+rVV10 single point on a slab in our DFT code, with a search for lower electronic states, 2 runs (224 to 229 atoms): 291 to 634 s each on 32 vCPUs (AMD EPYC, Intel Xeon).", "optB88-vdW single point on a slab in our DFT code, with a search for lower electronic states, 2 runs (224 to 229 atoms): 86 to 517 s each on 32 vCPUs (AMD EPYC).", "RPBE single point on a slab in our DFT code, with a search for lower electronic states, 2 runs (224 to 229 atoms): 72 to 373 s each on 32 vCPUs (AMD EPYC, Intel Xeon).", "rev-vdW-DF2 single point on a slab in our DFT code, with a search for lower electronic states (224 atoms): 81 s on 16 vCPUs (Intel Xeon).", "rev-vdW-DF2 force constants of an adsorbate by finite differences in our DFT code (229 atoms): 1,180 s on 16 vCPUs (AMD EPYC)."]}